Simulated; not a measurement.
{"material": "Sc on AlGaN₂(0001)", "family": "contacts to nitride semiconductors", "design": {"semiconductor": "AlGaN2", "face": "(0001)", "contact": "Sc"}, "name": "Sc on AlGaN₂(0001)", "semiconductor": "AlGaN2", "semiconductor_face": "(0001)", "contact": "Sc", "contact_structure": "hcp", "contact_space_group": "P6_3/mmc", "spin": "none, so any magnetic order is left out", "terminating_element": null, "segregated_element": null, "method": "Periodic cells of alternating semiconductor and contact, each with two interfaces and its own orientation of the contact, which takes the strain. The learned potential PET-MAD chose each cell's endings and arrangement. Our DFT code then relaxed all but the semiconductor's middle in r²SCAN (PAW, 480 eV). A barrier joins r²SCAN's Fermi level to the bulk's HSE06 band edges through the electrostatic potential in that middle, with spin–orbit coupling in the valence edge. It is the named face's, and the interface energy is the mean of that face's and the opposite one's. The interface energy is against the bulk semiconductor and the strained contact, whose strain energy is the learned potential's, at the chemical potentials given, which are in the middle of any range that is left free, and against the pure element for any added atoms. That with no reservoir has each cell at the potentials that favour it least, of those that the two crystals allow with the difference between the two mixed elements held as given. A relaxation has settled once its forces are under 0.12 eV/Å and the next step promises under 0.03 eV, or once they are under 0.35 eV/Å and two steps have gained under 0.03 eV.", "check_against_measurements": {"summary": "This method failed its comparison with measurements on such contacts. Against published electron barriers of 13 contacts on GaN and AlN, it was 1.16 eV off (root mean square), though studies of n-type and p-type layers differ by more than that among themselves. Within one study, the difference between two contacts was 1.00 eV off, which is worse than the 0.42 eV of predicting none. AlGaN₂, BN, most compounds and interface energies are unchecked. That comparison came before the search was made to favour stoichiometric faces, and a rerun of most of its cases was still worse than predicting none. The calculated gaps of GaN and AlN are 3.15 and 5.61 eV, against a measured 3.43 (Liu et al., MRS Proceedings) and 6.02 (Physical Review B 82, 075208, 2010). So these values are this method's, and aren't known to be a real contact's.", "properties": {}}, "notes": ["across this face the ordered alloy is a stack of pure planes, and each face is tried with only three of its four endings, so which parent compound's layer the contact meets, and a surplus of up to a plane, needn't be a preference", "on this polar face the barrier is rough, as the potential's slope in the semiconductor's middle is followed in a straight line to the face", "every interface is clean and at 0 K; the search lets the outer 3 to 4 Å of each crystal mix, which for a reactive metal can take up most or all of the contact, as that may be only 11 Å thick", "the search is short and can miss the lowest arrangement, and the barriers have no image lowering or band bending", "the k-mesh is shifted to leave out the zone's centre, so states at a band's very edge aren't sampled; a negative barrier means that the Fermi level lies in the band, and its size is rough", "VASP supplied the band edges' small steps from the k-mesh to the true extrema, and the spin–orbit shift", "the two mixed elements' chemical potentials differ as the energies of formation of AlN and GaN do, or as nearly as the contact allows", "in choosing the cells, any more or less N than a stoichiometric face has was priced at whichever end of the semiconductor's range of chemical potentials favours it least", "AlGaN₂ is an ordered crystal, which stands for the alloy with equal parts", "the search could add or remove outer atoms, so the element that meets the contact needn't be the one that usually ends this face"], "caution": "Some of these results are doubtful; see the notes after them.", "electron_barrier_eV": 1.65, "hole_barrier_eV": 2.54, "hse06_band_gap_eV": 4.18, "interface_energy_J_per_m2": -4.94, "interface_energy_with_no_reservoir_J_per_m2": -4.34, "values_are": "means over the cells", "cells_without_a_result": 0, "barrier_standard_error_eV": 0.27, "barrier_standard_error_is": "from the 0.27 eV by which such a contact's cells usually scatter", "chemical_potentials_against_the_elements_eV": {"Al": -2.6, "Ga": -0.65, "N": -0.65, "Sc": 0.0}, "cells": [{"contact_face": "(0001)", "contact_strains_percent": [-5.5, -5.5], "area_angstrom2": 25.7, "formula": "Al12Ga12N27Sc21", "electron_barrier_eV": 1.65, "hole_barrier_eV": 2.54, "interface_energy_J_per_m2": -4.94, "rough_electron_barrier_at_the_opposite_face_eV": 1.36, "k_mesh": [6, 6, 1], "largest_force_eV_per_angstrom": 0.09, "relaxation_settled": true, "thickest_mixed_layer_angstrom": 1.4, "contact_atoms": 21, "contact_atoms_over_3.6_angstrom_from_the_semiconductors": 9, "structure_from_the_learned_potential": {"lattice_angstrom": [[0.0, 5.448, 0.0], [-4.718, -2.724, 0.0], [1.559, -0.897, 39.033]], "species": ["Sc", "Sc", "Sc", "N", "N", "N", "Sc", "Sc", "Sc", "Ga", "Ga", "Ga", "N", "N", "N", "Al", "Al", "Al", "N", "N", "N", "Ga", "Ga", "Ga", "N", "N", "N", "Al", "Al", "Al", "N", "N", "N", "Ga", "Ga", "Ga", "N", "N", "N", "Al", "Al", "Al", "N", "N", "N", "Ga", "Ga", "Ga", "Al", "N", "N", "N", "Al", "Al", "N", "N", "Sc", "Sc", "Sc", "N", "Sc", "Sc", "Sc", "Sc", "Sc", "Sc", "Sc", "Sc", "Sc", "Sc", "Sc", "Sc"], "cartesian_positions_angstrom": [[-3.148, 3.63, -14.565], [-4.721, 0.906, -14.565], [-1.575, 0.906, -14.565], [-3.15, 1.815, -13.308], [-4.722, -0.909, -13.308], [-1.577, 4.539, -13.308], [-1.575, 2.725, -12.098], [-4.72, 2.725, -12.098], [-3.148, 0.001, -12.098], [-3.147, 1.811, -9.852], [-4.72, -0.913, -9.852], [-1.574, 4.535, -9.852], [-3.145, 1.816, -7.897], [-1.572, 4.539, -7.897], [0.002, 1.816, -7.897], [-3.144, -0.0, -7.312], [-1.572, 2.723, -7.312], [0.0, 5.448, -7.312], [-3.147, 0.0, -5.436], [-0.001, 0.0, -5.436], [-1.574, 2.725, -5.436], [-4.719, -0.907, -4.752], [-1.574, 4.541, -4.752], [-3.146, 1.816, -4.752], [-4.718, -0.908, -2.798], [-1.573, 4.54, -2.798], [-3.145, 1.816, -2.798], [-3.145, 0.0, -2.226], [0.0, 0.0, -2.226], [-1.573, 2.724, -2.226], [-3.145, 0.0, -0.334], [0.0, 0.0, -0.334], [-1.573, 2.724, -0.334], [-4.718, -0.908, 0.334], [-1.573, 4.54, 0.334], [-3.145, 1.816, 0.334], [-4.718, -0.908, 2.3], [-1.573, 4.54, 2.3], [-3.145, 1.816, 2.3], [-3.145, 0.0, 2.872], [0.0, 0.0, 2.872], [-1.573, 2.724, 2.872], [-3.147, 0.001, 4.773], [-0.001, 0.0, 4.775], [-1.574, 2.725, 4.775], [-4.719, -0.906, 5.421], [-1.574, 4.542, 5.421], [-3.146, 1.817, 5.421], [-3.146, -0.001, 7.974], [-1.575, -0.908, 7.399], [-0.001, 1.816, 7.398], [-3.146, 1.815, 7.4], [-1.573, 2.725, 7.974], [-0.002, 0.0, 7.973], [-0.002, 0.001, 9.844], [-1.571, 2.726, 9.845], [-3.147, 1.752, 10.67], [0.055, 1.85, 10.679], [-1.631, -0.872, 10.677], [-3.149, 0.006, 12.062], [-1.655, 0.873, 13.454], [-4.636, 0.871, 13.455], [-3.146, -1.716, 13.457], [-1.58, -0.899, 16.213], [-3.15, 1.818, 16.213], [-4.718, -0.899, 16.213], [-4.731, -2.715, 18.955], [-1.586, 2.733, 18.955], [-3.158, 0.009, 18.965], [-1.581, -0.898, 21.633], [-3.154, 1.827, 21.633], [-4.728, -0.898, 21.633]]}, "structure_relaxed_in_r2scan": {"lattice_angstrom": [[0.0, 5.448, 0.0], [-4.718, -2.724, 0.0], [1.548, -0.892, 38.984]], "species": ["Sc", "Sc", "Sc", "N", "N", "N", "Sc", "Sc", "Sc", "Ga", "Ga", "Ga", "N", "N", "N", "Al", "Al", "Al", "N", "N", "N", "Ga", "Ga", "Ga", "N", "N", "N", "Al", "Al", "Al", "N", "N", "N", "Ga", "Ga", "Ga", "N", "N", "N", "Al", "Al", "Al", "N", "N", "N", "Ga", "Ga", "Ga", "Al", "N", "N", "N", "Al", "Al", "N", "N", "Sc", "Sc", "Sc", "N", "Sc", "Sc", "Sc", "Sc", "Sc", "Sc", "Sc", "Sc", "Sc", "Sc", "Sc", "Sc"], "cartesian_positions_angstrom": [[-3.124, 3.618, -14.552], [-4.697, 0.894, -14.551], [-1.551, 0.894, -14.552], [-3.121, 1.801, -13.278], [-4.694, -0.924, -13.278], [-1.549, 4.525, -13.278], [-1.55, 2.71, -12.087], [-4.696, 2.709, -12.087], [-3.123, -0.014, -12.087], [-3.148, 1.816, -9.841], [-4.72, -0.908, -9.841], [-1.575, 4.54, -9.841], [-3.151, 1.819, -7.883], [-1.579, 4.543, -7.883], [-0.006, 1.818, -7.883], [-3.15, 0.003, -7.317], [-1.577, 2.726, -7.317], [-0.005, 5.45, -7.317], [-3.149, 0.002, -5.426], [-0.004, 0.002, -5.426], [-1.577, 2.726, -5.426], [-4.722, -0.906, -4.758], [-1.576, 4.542, -4.758], [-3.149, 1.818, -4.758], [-4.718, -0.908, -2.798], [-1.573, 4.54, -2.798], [-3.145, 1.816, -2.798], [-3.145, 0.0, -2.226], [0.0, 0.0, -2.226], [-1.573, 2.724, -2.226], [-3.145, 0.0, -0.334], [0.0, 0.0, -0.334], [-1.573, 2.724, -0.334], [-4.718, -0.908, 0.334], [-1.573, 4.54, 0.334], [-3.145, 1.816, 0.334], [-4.718, -0.908, 2.3], [-1.573, 4.54, 2.3], [-3.145, 1.816, 2.3], [-3.145, 0.0, 2.872], [0.0, 0.0, 2.872], [-1.573, 2.724, 2.872], [-3.146, 0.001, 4.764], [-0.001, 0.001, 4.766], [-1.574, 2.725, 4.766], [-4.717, -0.906, 5.427], [-1.575, 4.542, 5.427], [-3.146, 1.815, 5.428], [-3.147, 0.002, 7.983], [-1.577, -0.905, 7.392], [0.0, 1.819, 7.392], [-3.147, 1.816, 7.392], [-1.575, 2.726, 7.968], [-0.002, 0.002, 7.968], [-0.004, 0.004, 9.836], [-1.576, 2.728, 9.836], [-3.149, 1.758, 10.68], [0.05, 1.85, 10.681], [-1.63, -0.874, 10.681], [-3.15, 0.006, 12.104], [-1.657, 0.871, 13.493], [-4.648, 0.871, 13.49], [-3.152, -1.72, 13.494], [-1.564, -0.91, 16.272], [-3.139, 1.819, 16.269], [-4.715, -0.911, 16.269], [-4.712, -2.726, 18.922], [-1.565, 2.724, 18.922], [-3.139, -0.001, 18.937], [-1.577, -0.902, 21.581], [-3.15, 1.822, 21.58], [-4.722, -0.902, 21.58]]}}], "notes_on_the_results": {"notes": ["in cell 1 the two interfaces together hold much more N than the semiconductor's formula gives, as the search could add and remove atoms; a real contact with less N to draw on could have another barrier", "a negative interface energy may mean that the two crystals gain by reacting, or may come from where a free chemical potential was put in its range. The barrier is that of the arrangements found, and another search could give a different one", "the search could add or remove atoms at the chemical potentials given, as if from a reservoir, and the interface energy includes what that gained; had the two crystals been their only source, with pure elements left over or the alloy's proportions shifted, the same cells would give −4.34 J/m², or less if those elements reacted in turn"]}, "run_times": ["structure search with the learned potential PET-MAD, 3 runs (72 to 176 atoms): 388 to 904 s each on 16 vCPUs (AMD EPYC).", "r²SCAN relaxation in our DFT code (72 atoms): 106 s on 16 vCPUs (AMD EPYC).", "r²SCAN single point in our DFT code (72 atoms): 214 s on 16 vCPUs (AMD EPYC)."]}